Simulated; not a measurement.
{"formula": "CaV2TeO8", "space_group": "C2/m", "property": "band gap under pressure", "method": {"name": "r²SCAN, from cells of slightly less and more volume with the shape and atoms relaxed, at 0 K", "program": "dft", "known_error": "In our tests of r²SCAN on nine mostly stiff crystals without moments, the gap's dE/d ln V was on average 1.0 eV from the measured one and its dE/dP 7 meV per GPa, though a soft crystal's error per GPa can be many times that."}, "notes": ["The slopes leave out spin–orbit coupling, which can change them.", "The remaining notes are on the crystal's structure and ground state.", "The gap in r²SCAN is typically 20 to 30% too narrow, by our tests."], "values": {"gap_slope_with_pressure_meV_per_GPa": -37.2, "gap_slope_with_log_volume_eV": 1.93, "least_direct_gap_slope_with_log_volume_eV": 1.05, "hydrostatic_bulk_modulus_GPa": 51.8}, "structure": {"cell": {"a": 8.64, "b": 5.789, "c": 7.102, "beta": 89.97}, "sites": [["Ca", "2a", 0, 0, 0], ["V", "4i", 0.3637, 0, 0.2629], ["Te", "2c", 0, 0, 0.5], ["O", "4i", 0.2424, 0, 0.4524], ["O", "4i", 0.265, 0, 0.0665], ["O", "8j", 0.024, 0.2449, 0.7286]], "relaxed_in": "r²SCAN", "starting_structure": "a calculated one from the Alexandria database"}, "ground_state": {"method": "r²SCAN", "program": "dft", "energy_above_hull_meV_per_atom": 58, "band_gap_eV": 1.87, "band_gap_with_spin_orbit_eV": 1.84, "magnetic_order": "none"}, "notes_on_the_results": {"notes": ["With 2% less and more volume (steps of 0.02 in ln V), and the shape and atoms relaxed, the pressure changes by +1.04 and −1.03 GPa, which is a bulk modulus of 51.8 GPa. Each 1% of volume changes a by 0.67%, b by 0.03% and c by 0.30%, and the angles too.", "The r²SCAN gap changes by −40 meV when squeezed and by +37 meV when stretched, so dE/d ln V is 1.93 eV and dE/dP is −37.2 meV per GPa.", "The least direct gap changes by −22 meV when squeezed and by +20 meV when stretched, so its dE/d ln V is 1.05 eV and its dE/dP is −20.3 meV per GPa."]}, "run_times": {"this_property": ["r²SCAN relaxation in a fixed cell, 9 runs (12 atoms, 245 k-points): from 8 s (1 step) to 20 s (2 steps) on 16 vCPUs, summing to 2.0 min.", "r²SCAN single point with band energies, 3 runs (12 atoms, 48 k-points, bands at 57 k-points): 14 to 16 s each on 4 vCPUs (Intel Xeon), summing to 46 s.", "Together these used 35 vCPU-minutes."]}}